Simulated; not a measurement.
{"formula": "SnO2", "space_group": "P4_2/mnm", "property": "the optical frequencies, with the atoms that move in each", "method": {"name": "lattice dynamics at Γ, starting from the crystal as relaxed in r²SCANh", "program": "our DFT code", "run_in": "r²SCANh", "as_run": ["Our DFT code calculated the vibrations at Γ by perturbation theory in r²SCANh, for the relaxed crystal."], "in_general": "The harmonic frequencies at the zone centre of the primitive cell are calculated in the ground state's own method and magnetic order, for a metal or an insulator. They leave out the longitudinal shift, anharmonicity and the rest of the zone, so they can't show that a crystal is stable. Against 15 or more crystals' measurements, r²SCAN's and HSE06's highest frequency was typically 2 or 3% off, more if soft. Our DFT code gives the force constants, or VASP the forces on displaced atoms, from which our own scripts take them. The scripts impose the crystal's symmetry and the acoustic sum rule, and find the modes."}, "notes": ["Our DFT code calculated the vibrations at Γ by perturbation theory in r²SCANh, for the relaxed crystal."], "values": {"lowest_optical_vibration_at_Γ_in_cm⁻¹": 125, "highest_vibration_at_Γ_without_the_longitudinal_shift_in_cm⁻¹": 783}, "structure": {"cell": {"a": 4.743, "c": 3.188}, "sites": [["Sn", "2a", 0, 0, 0], ["O", "4f", 0.3059, 0.3059, 0]], "relaxed_in": "r²SCANh", "starting_structure": "a measured one from the Crystallography Open Database"}, "notes_on_the_results": {"notes": ["Optical vibrations at Γ in cm⁻¹, each with the element that has the largest share of its kinetic energy: 125 (100% O), 154 (92% Sn), 249 (×2, 71% O), 290 (×2, 85% Sn), 385 (100% O), 468 (79% O), 473 (×2, 100% O), 574 (92% O), 610 (×2, 93% O), 634 (100% O), 783 (100% O). In a polar crystal these are the transverse frequencies.", "Each element's frequency in cm⁻¹, if one of its atoms moved in every primitive cell, all in step, with the other atoms held, as a root mean square over sites and directions: Sn 234 and O 492. That leaves out the forces between an atom and its own copies, the nearest 3.2 Å away, so an atom that moved alone could be far faster. The root mean square of all the frequencies at Γ, with the three acoustic ones as zero, is 424 cm⁻¹."]}, "run_times": {"this_calculation": ["Our DFT code, r²SCANh DFPT Γ-point phonons with their ground state (6 atoms, 250 k-points): 3.6 min on 16 vCPUs (Intel Xeon)."]}}